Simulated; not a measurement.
{"formula": "AgAlSiSe4", "space_group": "I-4", "property": "self-trapping of a carrier as a small polaron", "of": {"carrier": "hole"}, "method": {"name": "r²SCAN+rVV10 supercell at one k-point, searched from several distortions in PBEsol, with the carrier's self-interaction avoided by taking its energy from an orbital of the distorted, neutral cell and its forces from a run with a twentieth of it", "program": "VASP 6.6.1, with our DFT code for the permittivities", "known_error": "In 34 cases in oxides and halides, of which only three were free holes, it agreed with measurement on whether a carrier traps itself."}, "notes": ["A starting distortion around a single atom was calculated for Se and Ag, and for no other element.", "The remaining notes are on the crystal's structure and ground state.", "r²SCAN+rVV10 puts Cu's and Ag's filled d levels too high, so such a compound's gap is typically 0.6 to 1.1 eV too narrow, and can close."], "structure": {"cell": {"a": 5.766, "c": 10.184}, "sites": [["Ag", "2a", 0, 0, 0], ["Al", "2c", 0, 0.5, 0.25], ["Si", "2b", 0, 0, 0.5], ["Se", "8g", 0.2166, 0.2304, 0.6354]], "relaxed_in": "r²SCAN+rVV10", "starting_structure": "a guess, made by putting other elements into a structure that a learned potential had relaxed, and scaling its cell"}, "values": {"trapping_energy_eV": 0.0}, "ground_state": {"method": "r²SCAN+rVV10", "program": "our DFT code", "energy_above_hull_meV_per_atom": 0, "magnetic_order": "none"}, "notes_on_the_results": {"notes": ["The supercell has 56 atoms, and its images lie 11.5 Å apart. In that cell, at one mean-value k-point, away from Γ, VASP relaxed four starting distortions with PBEsol, in which none bound the hole, and then the likeliest of them with r²SCAN+rVV10. In r²SCAN+rVV10, at that k-point, the undistorted cell's highest filled orbital is 65% on Se and 35% on Ag, counting only what lies within spheres about the atoms.", "No self-trapped hole was found. From the likeliest starting structure it spread too far to count as localised in both functionals, even when the forces that it exerts on the atoms were artificially increased. So the trapping energy is given as 0. A large polaron, wider than the cell, isn't ruled out."]}, "run_times": {"this_property": ["Our DFT code, r²SCAN single point, 2 runs (7 atoms): 13 s (245 k-points) and 14 s (4×4×4 k-mesh) on 4 vCPUs (AMD EPYC).", "Our DFT code, r²SCAN single point with band energies, 2 runs (7 atoms, 4×4×4 k-mesh): 12 s (bands at 19 k-points) and 20 s (bands at 63 k-points) on 4 vCPUs (AMD EPYC).", "Our DFT code, r²SCAN DFPT Γ-point phonons, permittivity and Born charges with their ground state (7 atoms, 5×5×5 k-mesh, further k-points of its own for the field's response): 29 s on 16 vCPUs (Intel Xeon).", "pydefect, finite-size charge corrections, 2 runs: 2 to 3 s each on 4 vCPUs (Intel Xeon)."]}}